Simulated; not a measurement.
{"formula": "Ca2ZnP", "space_group": "Amm2", "property": "Bader charges", "method": {"name": "r²SCAN, with Bader's analysis of the density", "program": "our DFT code", "known_error": "In our tests on over 100 crystals, our DFT code's and VASP's mean charges of an element differed by 0.01 e in the median, and by about 0.3 e at most, in perchlorates, where our DFT code's match a calculation with all the electrons."}, "notes": ["A Bader charge is not an oxidation state: in a salt it's usually smaller, and in an alloy it also counts how the atoms share the space.", "Our own script averages the atoms' charges, and gives any maximum of the density on a bond between two like atoms of a non-metal or metalloid to those atoms.", "Electrons between the atoms, as in an electride, count as an atom's unless the density has a maximum there."], "values": {"mean_charges_e": {"Ca": 1.36, "Zn": -0.96, "P": -1.77}, "mean_basin_volumes_Å3": {"Ca": 15.0, "Zn": 29.7, "P": 33.8}}, "structure": {"cell": {"a": 4.058, "b": 4.25, "c": 10.843}, "sites": [["Ca", "2a", 0, 0, 0], ["Ca", "2b", 0.5, 0, 0.2788], ["Zn", "2a", 0, 0, 0.708], ["P", "2b", 0.5, 0, 0.5633]], "relaxed_in": "r²SCAN", "starting_structure": "a calculated one from the Alexandria database"}, "ground_state": {"method": "r²SCAN", "program": "our DFT code", "energy_above_hull_meV_per_atom": 108, "magnetic_order": "none"}, "run_times": {"this_property": ["Our DFT code, r²SCAN single point with Bader charges (4 atoms, 2,304 k-points): 43 s on 4 vCPUs (Intel Xeon)."]}}